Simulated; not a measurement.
{"formula": "K3DyV2O8", "space_group": "P-3m1", "property": "electric field gradients and quadrupole couplings", "method": {"name": "r²SCAN", "program": "our DFT code", "known_error": "In our tests on 74 crystals, 83 quadrupole couplings of various elements lay typically 10% from the measured ones, and within 25% four times in five, though small ones can be far off."}, "notes": ["The gradients are for atoms at rest. Vzz is the tensor's principal value of largest size. A coupling is the size of eQVzz/h, for the isotope's tabulated quadrupole moment Q (Stone, IAEA, INDC(NDS)-0833, 2021). A site's number counts its element's sites in the structure's order.", "Any hyperfine field from the 4f moments of Dy is left out.", "The remaining notes are on the crystal's structure and ground state.", "Dy is calculated as trivalent, with its 4f electrons held in the core, so their moment and levels are left out. Its PAW file is pslibrary's, regenerated with an added f projector that was set by agreement with VASP.", "The gap in r²SCAN is usually too narrow, but the 4f levels that are left out, above all Pr's and Tb's, can really lie inside a wide gap, and make the real one narrower still."], "caution": "Some of these results are doubtful; see the notes after them.", "values": {"sites": {"K1": {"Vzz_1e21_V_per_m2": -1.38, "asymmetry": 0.0, "isotope": "39K", "quadrupole_coupling_size_MHz": 2.01, "highest_NQR_line_MHz": 1.0}, "K2": {"Vzz_1e21_V_per_m2": -0.83, "asymmetry": 0.0, "isotope": "39K", "quadrupole_coupling_size_MHz": 1.21, "highest_NQR_line_MHz": 0.606}, "Dy": {"Vzz_1e21_V_per_m2": null}, "V": {"Vzz_1e21_V_per_m2": -2.79, "asymmetry": 0.0, "Vzz_axis": "along c (towards a neighbouring O)", "isotope": "51V", "quadrupole_coupling_size_MHz": 3.51, "highest_NQR_line_MHz": 0.752}, "O1": {"Vzz_1e21_V_per_m2": 0.3, "asymmetry": 0.0, "isotope": "17O", "quadrupole_coupling_size_MHz": 0.185, "highest_NQR_line_MHz": 0.056}, "O2": {"Vzz_1e21_V_per_m2": -1.86, "asymmetry": 0.83, "isotope": "17O", "quadrupole_coupling_size_MHz": 1.15, "highest_NQR_line_MHz": 0.313}}}, "structure": {"cell": {"a": 5.918, "c": 7.52}, "sites": [["K", "1a", 0, 0, 0], ["K", "2d", "1/3", "2/3", 0.3182], ["Dy", "1b", 0, 0, 0.5], ["V", "2d", "1/3", "2/3", 0.7609], ["O", "2d", "1/3", "2/3", 0.9796], ["O", "6i", 0.1751, 0.8249, 0.679]], "relaxed_in": "r²SCAN", "starting_structure": "a calculated one from the Open Quantum Materials Database"}, "ground_state": {"method": "r²SCAN", "program": "our DFT code", "energy_above_hull_meV_per_atom": 6, "magnetic_order_without_4f_moments": "none"}, "notes_on_the_results": {"notes": ["In 10²¹ V/m², Vzz comes out as −5.8 (asymmetry 0.00) at Dy. That isn't given as a value, since the 4f electrons are frozen as a round shell, which leaves out their own gradient.", "By Löwdin's projections, V's d orbitals hold 3.32 electrons, and dxy + dx²−y² − (dxz + dyz)/2 − dz² is −0.16, with z along the axis of Vzz. These counts move charge from anions to cations, so they compare only between sites with like neighbours, and to about 0.03 electron. A positive imbalance makes Vzz more positive, but uneven p orbitals, which aren't counted, often outweigh it.", "Where the asymmetry is near 1, Vzz's sign and axis say little.", "The remaining notes are on the crystal's structure and ground state.", "The crystal lies 6 meV per atom above another structure of this formula, one built by analogy with a form of K₃NdV₂O₈, in space group P2_1/m."]}, "run_times": {"this_property": ["Our DFT code, r²SCAN single point with electric field gradients (14 atoms, 240 k-points): 11 s on 4 vCPUs (AMD EPYC).", "Our DFT code, r²SCAN single point (14 atoms, 240 k-points): 16 s on 4 vCPUs (AMD EPYC).", "Together these used 1.8 vCPU-minutes."]}}